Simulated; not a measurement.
{"step": "CH2C(O)CHCHCHC* + O* → CH2C(O)CCHCHC* + OH*", "face": "Pt(111)", "about": "Part of a network of reactions for the thermal atomic layer deposition of Pt on itself. The slab was cut from the crystal at rev-vdW-DF2's lattice (a = 3.954 Å), and is 6.8 Å thick, with its lowest 50% of atoms held. In rev-vdW-DF2's tests of this slab with Cl, CO and an adatom, a finer k-mesh than the energies' moved an energy of adsorption by up to 0.02 eV (1.5%), a wider cell (where the site was the same) by 0.03 eV (1.7%), and more held layers by 0.04 eV (2.7%), where the percentages are of those energies' mean size.", "method": "Plane-wave PAW DFT in our DFT code. rev-vdW-DF2 made the structures and vibrations, from starts that learned potentials proposed, and r²SCAN+rVV10, optB88-vdW and RPBE are single points on those structures. optB88-vdW is close kin to rev-vdW-DF2, so their agreement shows little, and RPBE has no dispersion, so it binds large fragments too weakly. A star marks what is adsorbed. Each fragment is alone in its cell on a clean face, where a film that grows is crowded and rough. Energies are electronic, with no zero-point energy unless they say so. The slab is Pt76, with its lowest 38 atoms held, in a cell of 1.29 nm² by 25 Å, with a dipole correction. Its k-mesh is 2×2 shifted for structures and 3×3 shifted for energies, which are extrapolated from a Gaussian smearing of 0.2 eV. Each energy had a search for lower electronic states. rev-vdW-DF2's also tested for a magnet, and the other methods have spin only where it found one. Wavenumbers are with the slab held still, so by the reduced mass the stretch of a bond to one of its atoms is too low, by up to about half where that atom is much the lighter. Reactants and products are each at their lowest found, and apart, from runs that aren't among those timed here. Atoms count as bonded within 1.22 times the sum of their covalent radii plus 0.1 Å, and hollows of different stacking aren't told apart.", "search": "The learned potential PET-MAD began 18 scans and 40 guesses with the bonds half made, and refined the lowest, which it also tried at 24 other places. Another learned potential climbed from 32 copies of the lowest tops. DFT tried 4 of the lowest paths, and a lower one may exist. Moves between sites and conformers are taken to be faster than the step. One calculator jumped between all these structures, which is the likely cause of any warning on its trajectory's energy.", "known_errors": ["Against 15 barriers of small molecules on Ru, Rh, Ir and NiAl, derived from measurements (three are those of functionals that match molecular beams, one of them RPBE), the mean absolute error was 0.41 eV (46% of the mean size) in rev-vdW-DF2, 0.50 (55%) in r²SCAN+rVV10, 0.35 (39%) in optB88-vdW and 0.16 (18%) in RPBE. On average rev-vdW-DF2 put the 7 from the gas 0.56 eV (77%) too low, the 5 splittings on the surface 0.29 eV (31%) too low and the 3 recombinations 0.28 eV (22%) too high. In rev-vdW-DF2, 29 differences between them of over 0.2 eV (0.87 on average) were 58% off, and 86% had the right sign. So rev-vdW-DF2 missed our pass mark (0.2 eV and 25%, with differences under 50% off and 85% right in sign). RPBE met it. Trends between faces are barely tested. No measured case had a halogen, a precursor or a large ligand, or was on Mo or a silicide.", "A random 162 steps were searched again on PET-MAD alone, about three times as hard and from another seed. In rev-vdW-DF2 its top was over 0.1 eV lower (about 14% of a typical barrier) in 24, and that much higher in 11. Only 10 of the lower ones were converged saddles that lead to the products, and those were at most 0.5 eV lower.", "As a test of the program alone, VASP made r²SCAN+rVV10 single points on the same structures for 1099 steps of smaller fragments without spin. Its barriers differed from our DFT code's by a mean 0.004 eV (0.6% of their mean size), and by at most 0.03."], "outcome": "The top is a saddle that was converged on DFT's forces, with a negative curvature along its mode. DFT relaxations from its two sides gave the structures before and after it. Those could stop at 0.05 eV/Å, so either may be a shelf and no true minimum.", "top_above_the_reactants_eV": {"rev-vdW-DF2": 1.17, "r²SCAN+rVV10": 1.46, "optB88-vdW": 1.13, "RPBE": 0.87, "range": "0.59 eV, 51% of their mean size (0.33 eV without RPBE)"}, "reaction_energy_eV": {"rev-vdW-DF2": 0.15, "r²SCAN+rVV10": 0.25, "optB88-vdW": 0.18, "RPBE": -0.14, "range": "0.39 eV, 217% of their mean size (0.10 eV without RPBE)", "signs": "differ, but only by RPBE's"}, "rates": {"about": "By transition-state theory, at kT/h over the highest in free energy of the top and the two sides, with no tunnelling, diffusion or count of equivalent paths. Where two fragments meet, a constant is per site, and is to be multiplied by both coverages. The adsorbate's atoms vibrate harmonically on a rigid slab, with imaginary modes and those under 50 cm⁻¹ raised to that, which understates the entropy of what is loosely bound.", "°C": [200, 300, 400], "forward": {"rev-vdW-DF2_zero_point_change_to_the_top_eV": -0.14, "rev-vdW-DF2_prefactor_over_the_top_at_300_°C_per_s": "2.2e+13", "log10_rate_constant_per_s": {"rev-vdW-DF2": [2.3, 4.3, 5.7], "r²SCAN+rVV10": [-0.8, 1.7, 3.5], "optB88-vdW": [2.7, 4.6, 6.0], "RPBE": [5.5, 6.9, 7.9], "range": [6.3, 5.2, 4.4], "range_without_RPBE": [3.5, 2.9, 2.5]}}, "backward": {"rev-vdW-DF2_zero_point_change_to_the_top_eV": -0.12, "rev-vdW-DF2_prefactor_over_the_top_at_300_°C_per_s": "3.7e+12", "log10_rate_constant_per_s": {"rev-vdW-DF2": [3.0, 4.7, 5.9], "r²SCAN+rVV10": [1.0, 3.0, 4.4], "optB88-vdW": [3.7, 5.3, 6.4], "RPBE": [3.1, 4.7, 5.9], "range": [2.7, 2.3, 2.0], "range_without_RPBE": [2.7, 2.3, 2.0]}}}, "in_rev-vdW-DF2": {"apart": {"CH2C(O)CHCHCHC*": "C to 3 Pt; C to 1 Pt (×4); O to 1 Pt", "O*": "O to 3 Pt", "CH2C(O)CCHCHC*": "C to 3 Pt; C to 1 Pt (×3); C to 2 Pt", "OH*": "O to 2 Pt"}, "along_the_path": {"before": {"eV_against_the_top_on_the_structures_mesh": -0.44, "parting_C6–H7_Å": 1.1, "forming_H7–O13_Å": 2.16, "bonded": "C to 3 Pt; C to 1 Pt (×3); O to 3 Pt"}, "top": {"eV_against_the_top_on_the_structures_mesh": 0.0, "parting_C6–H7_Å": 1.25, "forming_H7–O13_Å": 1.35, "bonded": "C to 3 Pt; C to 1 Pt (×3); O to 2 Pt"}, "after": {"eV_against_the_top_on_the_structures_mesh": -0.72, "parting_C6–H7_Å": 2.02, "forming_H7–O13_Å": 0.98, "bonded": "C to 3 Pt; C to 1 Pt (×3); O to 2 Pt"}}, "at_the_top": {"bonds_to_the_slab_Å": {"C1–Pt(s)": [1.98, 1.99, 2.07], "C2–Pt(s)": [2.28], "C6–Pt(s)": [2.08], "C9–Pt(s)": [2.09], "O13–Pt(s)": [2.0, 2.1]}, "own_bonds_Å": {"C1–C2": 1.44, "C2–C4": 1.43, "C4–C6": 1.42, "C6–H7": 1.25, "C6–C8": 1.51, "C8–C9": 1.51, "C8–O12": 1.22}, "bader_charge_e": -0.8, "bader_charges_e": {"C1": -0.23, "C2": -0.03, "C4": 0.01, "C6": -0.22, "C8": 0.97, "C9": -0.09, "O12": -1.07, "O13": -0.75}, "work_function_eV": {"clean": 5.95, "with_it": 5.66}, "d_band_centre_of_the_bonded_atoms_when_clean_eV": -2.18, "largest_move_of_a_slab_atom_Å": 0.22, "wavenumbers_cm-1": "801i 64 115 156 167 222 325 331 348 371 409 421 451 498 520 583 667 676 736 768 828 920 932 985 1022 1056 1080 1142 1163 1194 1289 1346 1374 1418 1644 2932 3028 3032 3051", "structure_Å": "C1 0.00 0.00 1.12; C2 -0.66 0.72 2.18; H3 -0.04 1.39 2.78; C4 -2.01 0.53 2.62; H5 -2.33 1.14 3.47; C6 -2.95 -0.38 2.07; H7 -2.41 -1.50 1.94; C8 -4.33 -0.51 2.66; C9 -5.12 -1.73 2.26; H10 -4.58 -2.64 2.58; H11 -6.12 -1.70 2.72; O12 -4.77 0.31 3.45; O13 -1.74 -2.60 1.55; Pt(s) -0.51 -1.65 0.13; Pt(s) -0.99 1.47 0.06; Pt(s) 1.73 0.18 0.17; Pt(s) -3.19 -0.27 0.00; Pt(s) -5.35 -2.01 0.20; Pt(s) -2.80 -3.32 0.01"}}, "run_times": ["a search for a fragment's poses with the learned potential PET-MAD (88 atoms): 576 s on 16 vCPUs (AMD EPYC).", "a search for a step's saddles with the learned potential PET-MAD (89 atoms): 1,701 s on 16 vCPUs (Intel Xeon).", "rev-vdW-DF2 search for a saddle and its ends in our DFT code, with the learned potential PET-MAD choosing the steps, 2 runs (89 atoms): 849 to 948 s each on 16 vCPUs (AMD EPYC).", "rev-vdW-DF2 relaxation of a slab in our DFT code (76 atoms): 85 s on 16 vCPUs (Intel Xeon).", "rev-vdW-DF2 single point on a slab in our DFT code, with a search for lower electronic states, 3 runs (76 to 89 atoms): 26 to 1,215 s each on 16 vCPUs (AMD EPYC, Intel Xeon).", "r²SCAN+rVV10 single point on a slab in our DFT code, with a search for lower electronic states, 2 runs (76 to 89 atoms): 201 to 488 s each on 16 vCPUs (AMD EPYC, Intel Xeon).", "optB88-vdW single point on a slab in our DFT code, with a search for lower electronic states, 2 runs (76 to 89 atoms): 106 to 111 s each on 16 vCPUs (AMD EPYC).", "RPBE single point on a slab in our DFT code, with a search for lower electronic states, 2 runs (76 to 89 atoms): 67 to 88 s each on 16 vCPUs (AMD EPYC, Intel Xeon).", "searches for saddles and their ends with a learned potential, and not DFT (89 atoms): 23 s on one shared H100.", "rev-vdW-DF2 force constants of an adsorbate by finite differences in our DFT code, 3 runs (89 atoms): 682 to 1,150 s each on 16 vCPUs (AMD EPYC, Intel Xeon)."]}